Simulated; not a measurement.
{"formula": "Ag2Zn3F8", "space_group": "C2/m", "property": "point defect", "of": {"defect": "F vacancy", "site": ["F", "8j", 0.0988, 0.223, 0.1886]}, "method": {"name": "DD-RSH-CAM supercell at one k-point, with the atoms held where r²SCAN left them after a search in PBEsol, and corrected for its size", "program": "VASP 6.6.1, with our DFT code for the band gap and the permittivities, and pydefect 0.10.1 for the correction", "known_error": "Seven anion vacancies' levels were 0.2 eV from measured ones on average."}, "notes": ["Only the nearest neighbours are listed, so longer bonds may be left out.", "In our tests on seven alkali halides, DD-RSH-CAM's gap was within 0.45 eV of the measured one in five, and 0.8 and 1.3 eV too wide in the two fluorides. So this gap may be too wide, and levels may lie nearer one edge or both than is given.", "The remaining notes are on the crystal's structure and ground state.", "r²SCAN puts Cu's and Ag's filled d levels too high, so such a compound's gap is typically 1 to 2 eV too narrow, and can close."], "structure": {"cell": {"a": 10.942, "b": 6.244, "c": 5.277, "beta": 92.03}, "sites": [["Ag", "4i", 0.2786, 0, 0.9839], ["Zn", "2a", 0, 0, 0], ["Zn", "4h", 0, 0.2585, 0.5], ["F", "4i", 0.0974, 0, 0.6749], ["F", "4i", 0.3969, 0, 0.3633], ["F", "8j", 0.0988, 0.223, 0.1886]], "relaxed_in": "r²SCAN", "starting_structure": "a calculated one from the Alexandria database"}, "values": {"host_band_gap_eV": 7.01, "stable_charges": [1, -1], "transition_levels": [{"charges": "+1/-1", "above_valence_band_eV": 5.36, "below_conduction_band_eV": 1.65}]}, "ground_state": {"method": "r²SCAN", "program": "our DFT code", "energy_above_hull_meV_per_atom": 57, "magnetic_order": "none"}, "notes_on_the_results": {"notes": ["Charges from +1 to −1 were calculated, in a supercell of 78 atoms whose images lie 10.6 Å apart. There, at one mean-value k-point, away from Γ, VASP relaxed ten defect structures with PBEsol, and then, with r²SCAN, the best at each charge that the defect held. A relaxation stops, often at its first step in the second functional, once it is predicted to gain under 4 meV more in the first or 8 meV in the second, and that gain is counted. One that runs out of steps may have up to 50 meV left. The size correction (after Kumagai and Oba) uses a static permittivity of 6.9 to 8.3 by axis. Of three sites it is on the one that is lowest at a charge of +1, by 0.12 and 0.39 eV in PBEsol. Its other charges were started only there, and on another site its levels may differ.", "VASP then ran DD-RSH-CAM on three of the defect's structures and on the perfect cell, with the atoms held. Those are the states that were stable in r²SCAN or might become so, and the hybrid hasn't tested any other charge. The valence-band top is the perfect cell's highest level, moved by r²SCAN's step from its k-point to the true top, and the gap of 7.0 eV is DD-RSH-CAM's by our DFT code. DD-RSH-CAM's share of exact exchange falls from 100% at short range to 39% at long range, which is the inverse of the crystal's electronic permittivity, and is half way between at 0.3 Å.", "As the Fermi level rises through the gap, the defect's charge goes from +1 to −1. (+1/−1) lies 5.36 eV above the valence-band top and 1.65 eV below the conduction-band bottom. It takes more than one electron at once (negative U), and there the charge 0 lies 0.20 eV higher.", "Counting from the valence-band top, the study from r²SCAN's energies, in HSE06's gap of 3.6 eV, has (+1/−1) at 2.53 eV. That puts (+1/−1) 1.07 eV below HSE06's conduction-band bottom.", "At a charge of +1, its 2 nearest Zn (at first 2.01 Å away) move by 0.2 to 0.4 Å outwards, and its nearest Ag (at first 2.39 Å away) moves about 0.1 Å inwards. At a charge of −1, one Ag atom nearby moves 1.6 Å towards the site, and then has 1 F at 2.23 Å, 1 Ag at 2.56 Å and 1 Zn at 2.62 Å, while one other Ag atom moves 1.5 Å."]}, "run_times": {"this_property": ["Our DFT code, r²SCAN DFPT permittivity and Born charges with their ground state (13 atoms, 90 k-points, further k-points of its own for the field's response): 21 s on 16 vCPUs (AMD EPYC).", "Our DFT code, RPA@r²SCAN dielectric matrix at one q-point with its ground state (13 atoms, 4 k-points, 752 empty bands, 150 eV screening cutoff): 8 s on 16 vCPUs (AMD EPYC).", "Our DFT code, DD-RSH-CAM single point (13 atoms, 50 k-points): 47 s on 16 vCPUs (Intel Xeon 6975P-C).", "Our DFT code, r²SCAN single point (13 atoms, 50 k-points): 7 s on 4 vCPUs (Intel Xeon).", "Our DFT code, HSE06 single point (13 atoms, 50 k-points): 31 s on 16 vCPUs (AMD EPYC).", "Our DFT code, r²SCAN single point with band energies (13 atoms, 135 k-points, bands at 4 k-points): 11 s on 4 vCPUs (Intel Xeon).", "Our DFT code, r²SCAN DFPT Γ-point phonons, permittivity and Born charges with their ground state (13 atoms, 90 k-points, further k-points of its own for the field's response): 63 s on 16 vCPUs (Intel Xeon).", "pydefect, finite-size charge corrections, 11 runs: 2 to 3 s each on 4 vCPUs, summing to 25 s.", "Its runs, timed or not, include those on the perfect crystal, and the semilocal search for the defect's structures."]}}